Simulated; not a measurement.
{"formula": "Na4UO5", "space_group": "I4/m", "property": "Bader charges", "method": {"name": "r²SCAN, with Bader's analysis of the density", "program": "our DFT code", "known_error": "In our tests on over 100 crystals, our DFT code's and VASP's mean charges of an element differed by 0.01 e in the median, and by about 0.3 e at most, in perchlorates, where our DFT code's match a calculation with all the electrons."}, "notes": ["Sites are numbered by element in the order of the structure's list, and are given only where an element's atoms differ by 0.05 e or more.", "A Bader charge is not an oxidation state: in a salt it's usually smaller, and in an alloy it also counts how the atoms share the space.", "Our own script averages the atoms' charges, and gives any maximum of the density on a bond between two like atoms of a non-metal or metalloid to those atoms.", "The values leave out spin–orbit coupling.", "The remaining notes are on the crystal's structure and ground state.", "Where empty 5f levels set the gap, that in r²SCAN can be far narrower than a hybrid functional's, and we haven't tested it against measurement.", "With spin–orbit coupling a gap in r²SCAN is usually too narrow, so it needn't be nearer the real one than the gap without."], "structure": {"cell": {"a": 7.487, "c": 4.633}, "sites": [["Na", "8h", 0.1953, 0.4045, 0], ["U", "2a", 0, 0, 0], ["O", "2b", 0, 0, 0.5], ["O", "8h", 0.0795, 0.7418, 0]], "relaxed_in": "r²SCAN", "starting_structure": "a calculated one from the Materials Project"}, "values": {"mean_charges_e": {"Na": 0.87, "U": 2.89, "O": -1.27}, "charges_of_unlike_sites_e": {"O1": -1.34, "O2": -1.25}, "mean_basin_volumes_Å3": {"Na": 8.1, "U": 14.6, "O": 16.6}}, "ground_state": {"method": "r²SCAN", "program": "our DFT code", "energy_above_hull_meV_per_atom": 0, "magnetic_order": "none"}, "notes_on_the_results": {"notes": ["The remaining notes are on the crystal's structure and ground state.", "An estimate puts this formula's other structure higher. It rests on a stored DFT result in our DFT code's r²SCAN."]}, "run_times": {"this_property": ["Our DFT code, r²SCAN single point with Bader charges (10 atoms, 320 k-points): 11 s on 4 vCPUs (AMD EPYC)."]}}